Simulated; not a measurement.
{"formula": "CsEuBr3", "space_group": "Pnma", "property": "phonon spectrum", "method": {"name": "harmonic phonons by finite displacements in r²SCAN+rVV10", "program": "The DFT code for the forces and phonopy 4.13 for the interpolation, with our own scripts for the force constants and sums", "known_error": "In our tests of r²SCAN on magnetic insulators, mostly with a U, the highest optical frequency at Γ, without any longitudinal shift, was typically 1% from the measured one and at worst 35% (17 crystals), and the entropy, which lacks the spins' part, up to 22% too low (4)."}, "notes": ["The force constants are from frozen waves at 8 distinct wavevectors, on a superlattice that is at least 16 Å across.", "The LO–TO splitting is from Born charges and ε∞ found by perturbation theory with PBEsol+U, on the crystal as relaxed in PBEsol+U, with a U of 8.8 eV on Eu, so the longitudinal modes and the highest frequency are less sure than the rest.", "The optical frequencies at Γ are without the shift of the longitudinal modes.", "The sums over the modes are given whether or not the crystal survives to each temperature, and leave out anharmonicity, thermal expansion and the spins' part.", "An instability between the calculated wavevectors could be missed, as could a weak one to a uniform strain.", "The Debye temperature is that of a Debye spectrum with the same mean frequency, and can lie far from the usual one, which rests on the sound waves.", "The dispersion's lines are in the reciprocal axes of the conventional cell, and run from Γ up to the wave that doubles the primitive cell. A point with * is interpolated, which is least sure for the lowest branches, and can make a real mode imaginary. At ζ = 0 the longitudinal modes have their shift for that direction.", "Wavevectors q are in the reciprocal axes of the conventional cell.", "The remaining notes are on the crystal's structure and ground state.", "r²SCAN can make the volume of a compound of divalent Eu 5% too small.", "r²SCAN puts europium's filled 4f states too high, so the real gap may be much wider than r²SCAN's.", "r²SCAN+rVV10 can choose the wrong magnetic order, or give one to a crystal that really has none."], "caution": "The crystal's structure or ground state is in some doubt; see the notes after the results.", "structure": {"cell": {"a": 8.345, "b": 11.693, "c": 8.01}, "sites": [["Cs", "4c", 0.0612, 0.25, 0.4818], ["Eu", "4a", 0, 0, 0], ["Br", "4c", 0.4924, 0.25, 0.5681], ["Br", "8d", 0.1998, 0.5352, 0.6959]], "relaxed_in": "r²SCAN+rVV10", "starting_structure": "a measured one from the Crystallography Open Database"}, "values": {"has_imaginary_modes": false, "highest_frequency_cm-1": 176, "optical_frequencies_at_gamma_cm-1": [26, 29, 30, 31, 32, 33, 35, 36, 37, 37, 39, 42, 44, 45, 45, 46, 46, 46, 46, 48, 49, 51, 52, 52, 52, 55, 61, 65, 66, 66, 68, 70, 73, 74, 74, 75, 77, 79, 84, 108, 109, 109, 110, 111, 116, 134, 134, 135, 148, 148, 149, 149, 152, 152, 152, 153, 157], "highest_longitudinal_frequency_at_gamma_cm-1": 176, "frequencies_at_zone_boundary_cm-1": {"q = (0, 1/2, 1/2)": [11, 11, 22, 22, 26, 26, 31, 31, 35, 35, 36, 36, 41, 41, 44, 44, 45, 45, 48, 48, 54, 54, 56, 56, 63, 63, 66, 66, 67, 67, 68, 68, 72, 72, 73, 73, 82, 82, 82, 82, 84, 84, 85, 85, 90, 90, 90, 90, 144, 144, 144, 144, 145, 145, 146, 146, 166, 166, 167, 167], "q = (1/2, 0, 1/2)": [13, 13, 22, 22, 27, 27, 29, 29, 30, 30, 35, 35, 37, 37, 38, 38, 40, 40, 46, 46, 47, 47, 49, 49, 49, 49, 57, 57, 65, 65, 66, 66, 71, 71, 74, 74, 75, 75, 75, 75, 81, 81, 111, 111, 111, 111, 116, 116, 135, 135, 148, 148, 148, 148, 149, 149, 152, 152, 155, 155], "q = (0, 0, 1/2)": [15, 15, 24, 24, 24, 24, 30, 30, 32, 32, 38, 38, 40, 40, 42, 42, 45, 45, 46, 46, 50, 50, 52, 52, 56, 56, 64, 64, 65, 65, 68, 68, 71, 71, 74, 74, 78, 78, 83, 83, 84, 84, 85, 85, 91, 91, 112, 112, 139, 139, 144, 144, 145, 145, 152, 152, 162, 162, 163, 163], "q = (0, 1/2, 0)": [17, 17, 18, 18, 30, 30, 31, 31, 33, 33, 38, 38, 40, 40, 42, 42, 46, 46, 46, 46, 48, 48, 48, 48, 53, 53, 57, 57, 66, 66, 67, 67, 70, 70, 74, 74, 76, 76, 79, 79, 83, 83, 87, 87, 110, 110, 110, 110, 134, 134, 142, 142, 148, 148, 149, 149, 160, 160, 167, 167], "q = (1/2, 1/2, 1/2)": [17, 17, 17, 17, 23, 23, 23, 23, 36, 36, 36, 36, 39, 39, 39, 39, 46, 46, 46, 46, 47, 47, 47, 47, 61, 61, 61, 61, 67, 67, 67, 67, 74, 74, 74, 74, 75, 75, 75, 75, 84, 84, 84, 84, 114, 114, 114, 114, 140, 140, 140, 140, 148, 148, 148, 148, 160, 160, 160, 160], "q = (1/2, 1/2, 0)": [18, 18, 18, 18, 29, 29, 29, 29, 34, 34, 34, 34, 41, 41, 41, 41, 49, 49, 49, 49, 55, 55, 55, 55, 63, 63, 63, 63, 66, 66, 66, 66, 73, 73, 73, 73, 82, 82, 82, 82, 84, 84, 84, 84, 90, 90, 90, 90, 144, 144, 144, 144, 146, 146, 146, 146, 167, 167, 167, 167], "q = (1/2, 0, 0)": [18, 18, 24, 24, 26, 26, 28, 28, 30, 30, 36, 36, 40, 40, 42, 42, 43, 43, 47, 47, 51, 51, 52, 52, 60, 60, 63, 63, 64, 64, 68, 68, 69, 69, 71, 71, 79, 79, 83, 83, 85, 85, 86, 86, 91, 91, 112, 112, 140, 140, 144, 144, 144, 144, 152, 152, 162, 162, 165, 165]}, "dispersion_cm-1": {"(ζ, 0, 0)": {"ζ = 0": [0, 0, 0, 26, 29, 30, 31, 32, 35, 35, 35, 37, 37, 39, 42, 44, 45, 45, 46, 46, 46, 46, 49, 50, 51, 52, 52, 52, 55, 61, 65, 66, 68, 69, 70, 73, 74, 75, 77, 79, 84, 84, 108, 109, 110, 110, 111, 117, 134, 134, 135, 148, 148, 149, 152, 152, 152, 153, 157, 174], "ζ = 1/4*": [13, 14, 22, 24, 27, 29, 30, 31, 34, 34, 34, 36, 39, 40, 41, 41, 42, 44, 44, 44, 49, 51, 51, 52, 53, 55, 60, 60, 61, 62, 67, 67, 68, 68, 70, 71, 74, 78, 79, 79, 82, 83, 99, 101, 103, 103, 110, 114, 137, 138, 138, 143, 147, 147, 152, 152, 157, 159, 160, 171], "ζ = 1/2": [18, 18, 24, 24, 26, 26, 28, 28, 30, 30, 36, 36, 40, 40, 42, 42, 43, 43, 47, 47, 51, 51, 52, 52, 60, 60, 63, 63, 64, 64, 68, 68, 69, 69, 71, 71, 79, 79, 83, 83, 85, 85, 86, 86, 91, 91, 112, 112, 140, 140, 144, 144, 144, 144, 152, 152, 162, 162, 165, 165]}, "(0, ζ, 0)": {"ζ = 0": [0, 0, 0, 26, 29, 30, 32, 32, 33, 35, 35, 37, 37, 39, 42, 45, 45, 45, 46, 46, 46, 46, 49, 49, 51, 51, 52, 55, 56, 61, 65, 66, 66, 70, 73, 74, 74, 75, 77, 79, 80, 84, 109, 109, 110, 110, 111, 116, 134, 134, 135, 148, 148, 149, 149, 152, 152, 153, 157, 176], "ζ = 1/4*": [9, 10, 19, 23, 25, 30, 31, 32, 33, 35, 36, 38, 39, 41, 43, 44, 44, 45, 46, 47, 47, 48, 48, 50, 51, 52, 52, 56, 60, 62, 66, 66, 67, 70, 73, 73, 74, 76, 76, 80, 81, 83, 99, 103, 110, 110, 111, 112, 134, 134, 138, 146, 148, 148, 149, 149, 157, 158, 159, 173], "ζ = 1/2": [17, 17, 18, 18, 30, 30, 31, 31, 33, 33, 38, 38, 40, 40, 42, 42, 46, 46, 46, 46, 48, 48, 48, 48, 53, 53, 57, 57, 66, 66, 67, 67, 70, 70, 74, 74, 76, 76, 79, 79, 83, 83, 87, 87, 110, 110, 110, 110, 134, 134, 142, 142, 148, 148, 149, 149, 160, 160, 167, 167]}, "(0, 0, ζ)": {"ζ = 0": [0, 0, 0, 26, 30, 30, 31, 32, 33, 35, 35, 37, 37, 39, 43, 44, 45, 45, 46, 46, 46, 46, 49, 49, 51, 51, 52, 52, 60, 61, 66, 66, 68, 68, 70, 73, 74, 75, 77, 79, 82, 84, 108, 109, 110, 110, 112, 116, 134, 134, 135, 148, 149, 149, 152, 152, 152, 153, 157, 171], "ζ = 1/4*": [13, 15, 17, 27, 27, 27, 29, 31, 33, 36, 37, 37, 38, 39, 40, 41, 42, 46, 46, 46, 47, 49, 52, 54, 55, 55, 55, 59, 62, 64, 66, 66, 68, 69, 70, 74, 75, 76, 77, 79, 81, 83, 100, 101, 102, 103, 111, 114, 137, 138, 139, 143, 148, 148, 152, 152, 157, 158, 160, 169], "ζ = 1/2": [15, 15, 24, 24, 24, 24, 30, 30, 32, 32, 38, 38, 40, 40, 42, 42, 45, 45, 46, 46, 50, 50, 52, 52, 56, 56, 64, 64, 65, 65, 68, 68, 71, 71, 74, 74, 78, 78, 83, 83, 84, 84, 85, 85, 91, 91, 112, 112, 139, 139, 144, 144, 145, 145, 152, 152, 162, 162, 163, 163]}}, "density_of_states": {"bin_width_cm-1": 10, "percent_of_modes": [0, 4, 8, 10, 13, 8, 10, 11, 5, 3, 4, 2, 0, 3, 9, 3, 4, 0]}, "mean_frequency_cm-1": 76, "mean_frequency_by_element_cm-1": {"Cs": 48, "Eu": 89, "Br": 81}, "debye_temperature_of_the_mean_frequency_K": 145, "widest_gap_cm-1": 17, "branch_groups": [{"branches": 48, "range_cm-1": [0, 117], "kinetic_energy_percent": {"Br": 55, "Cs": 25, "Eu": 20}}, {"branches": 12, "range_cm-1": [134, 176], "kinetic_energy_percent": {"Br": 80, "Eu": 20}}], "zero_point_energy_meV_per_atom": 14.1, "vibrational_free_energy_meV_per_atom": {"50 K": 11, "100 K": -1, "200 K": -40, "298 K": -91, "600 K": -292, "1000 K": -619}, "vibrational_entropy_J_per_K_mol_atoms": {"50 K": 15.0, "100 K": 28.8, "200 K": 45.0, "298 K": 54.7, "600 K": 72.0, "1000 K": 84.7}, "isochoric_heat_capacity_J_per_K_mol_atoms": {"50 K": 17.0, "100 K": 22.1, "200 K": 24.2, "298 K": 24.6, "600 K": 24.9, "1000 K": 24.9}, "isochoric_specific_heat_at_298_K_J_per_g_K": 0.234, "mean_on_site_force_constant_N_per_m": {"Cs": 21, "Eu": 86, "Br": 41}, "rms_displacement_along_one_axis_at_298_K_Å": {"Cs": 0.221, "Eu": 0.142, "Br": 0.214}, "rms_displacement_along_one_axis_at_0_K_Å": {"Cs": 0.058, "Eu": 0.042, "Br": 0.062}, "rms_displacement_by_axis_at_298_K_Å": {"Cs": {"a": 0.222, "b": 0.196, "c": 0.244}, "Eu": {"a": 0.137, "b": 0.14, "c": 0.149}, "Br": {"a": 0.212, "b": 0.207, "c": 0.223}}}, "ground_state": {"method": "r²SCAN+rVV10", "program": "dft", "energy_above_hull_meV_per_atom": 19, "magnetic_order": "ferromagnetic", "kind_of_order_is_decided_in_this_method": false}, "notes_on_the_results": {"notes": ["The zone's boundary is listed only where a wave doubles the cell. The softest mode there has 56% of its kinetic energy on Br and 37% on Cs. Br moves furthest.", "The forces are those of its calculated ferromagnetic order at 0 K.", "The remaining notes are on the crystal's structure and ground state.", "The magnetic order is undecided, since the lowest states are too close to rank with confidence.", "The gap depends on the order: in r²SCAN+rVV10 and on the same k-points, another state, with opposed spins and no net moment, has a gap that is 0.08 eV wider."]}, "run_times": {"this_property": ["r²SCAN+rVV10 single point, 81 runs (spin-polarised): from 31 s (20 atoms, 32 k-points) to 2.0 min (40 atoms, 16 k-points) on 16 vCPUs (AMD EPYC), summing to 1.7 h.", "PBEsol+U single point (20 atoms, 18 k-points, spin-polarised): 28 s on 4 vCPUs (AMD EPYC).", "PBEsol+U relaxation, 2 runs (20 atoms, spin-polarised): 23 s (72 k-points, 2 steps) and 30 s (18 k-points, 6 steps) on 16 vCPUs (AMD EPYC).", "PBEsol+U single point with band energies, 2 runs (20 atoms, 72 k-points, spin-polarised): 22 s (bands at 4 k-points) and 46 s (bands at 48 k-points) on 16 vCPUs (AMD EPYC).", "PBEsol+U DFPT permittivity and Born charges with their ground state (20 atoms, 18 k-points, further k-points of its own for the field's response, spin-polarised): 82 s on 16 vCPUs (AMD EPYC).", "phonopy, phonon spectrum and thermal properties from given force constants (20 atoms): 2 s on 4 vCPUs (AMD EPYC).", "phonopy, phonon density of states from given force constants (20 atoms): 2 s on 4 vCPUs (AMD EPYC).", "phonopy, phonon dispersion from given force constants (20 atoms): 1 s on 4 vCPUs (AMD EPYC).", "Together these used 29 vCPU-hours."]}}